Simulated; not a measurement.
{"formula": "La3IrO7", "space_group": "Cmcm", "property": "barrier to an ion's migration", "of": {"ion": "La", "charge": 3, "mechanism": "vacancy", "path": "the easiest"}, "method": {"name": "HSE06 in a supercell, on paths from nudged elastic bands in the learned potential PET-OMat", "program": "The DFT code, with UPET 0.3.1 and ASE 3.30 for the paths", "known_error": "In our tests on 21 barriers of charged defects in insulators, nearly all of them vacancies, HSE06 missed the measured one by 0.16 eV on average and was too low in 17, where r²SCAN missed by 0.13 eV; none of those had a charge of over 2, for which supercells err more; none of those tests was on a magnet."}, "notes": ["The barrier is the least energy, above the lowest form of one isolated vacancy, at which the hops that were found join into an endless path. The energy to make the vacancy, its binding to other defects, and zero-point motion are left out.", "The supercell has 88 atoms and repeats every 10.2 Å, with the crystal's lattice held. The vacancy is made by removing La³⁺, against a uniform background charge, so no polaron goes with it. A real vacancy may take a lower charge than that. The lattice is r²SCAN's, and HSE06's own could give another barrier. The potential has no notion of charge, so its own energies may be those of another charge.", "The potential's own figures and the size corrections come from structures that the learned potential PET-OMat relaxed and DFT didn't. The potential was trained on PBE, and has no notion of charge.", "Each energy has its own size correction, for the strain between the defect and its periodic copies, which the potential finds in a cell of 264 atoms. By a sum over point charges, the charge's interaction with its copies makes the barrier too high by about 0.6 eV divided by the static permittivity, which wasn't calculated.", "HSE06 samples the supercell's whole zone with a mesh of 9 k-points.", "PET-OMat takes no spins as input, and learned mostly from parallel ones.", "An element's sites are numbered in the order in which the structure lists them.", "The search follows a limited number of forms and hops, and can miss a lower path.", "Fixed settings of the search for hops, unless a run says otherwise: BFGS relaxes the defect's forms to 0.015 eV/Å or for 150 steps, whichever comes first. Each hop is first relaxed halfway along, in up to 5 of the roomiest ways past the atoms in between. Only hops that may bear on a barrier, and a few more, get a band, by one of those ways. Another way gets one only if its middle lies below that band's top, so a lower way can be missed. A band starts with 5 to 9 images between its ends, and has springs of 1 eV/Å² and the improved tangent. FIRE moves it to 0.3 eV/Å or for 25 steps, and then, with its top image climbing and looser limits for the others, to 0.04 eV/Å or for 80 steps. A band that passes a resting place is split there. A top image that hasn't settled is then moved on its own, by BFGS. A hop is given up if its ends relax to other places, if over 0.12 eV/Å is left on its top image, or if an atom jumps over 2.2 Å between images. In a larger cell BFGS relaxes each form and saddle to 0.01 eV/Å or for 110 steps, with a saddle kept from moving along its band. Any band still running 120 minutes into the search is stopped, and so is any relaxation at 180 minutes.", "Fixed settings of DFT's correction of a hop: it takes up to 10 quasi-Newton steps, which start from the potential's force constants and move no atom over 0.2 Å. They end once the next is predicted to change the energy by under 0.02 eV, or 0.06 after the last that is allowed, and that change is added. A saddle whose first forces reach 0.15 eV/Å (rms) is also tested by a step off it, if any step is left. HSE06 takes its own such steps after the semilocal functional's, from that one's geometry and force constants wherever it has settled the cell.", "The values leave out spin–orbit coupling.", "The remaining notes are on the crystal's structure and ground state.", "The ground state's band edges weren't searched for again with spin–orbit coupling, so its gap with that may be too wide. The ground state's two gaps alone don't show whether spin–orbit coupling has inverted the bands.", "The magnetic orders were compared without spin–orbit coupling, which is strong on Ir, and can change which is lowest.", "r²SCAN can choose the wrong magnetic order, or give one to a crystal that really has none."], "caution": "Some of these results are doubtful; see the notes after them.", "structure": {"cell": {"a": 11.26, "b": 7.448, "c": 7.61}, "sites": [["La", "4a", 0, 0, 0], ["La", "8g", 0.2209, 0.3153, 0.25], ["Ir", "4b", 0, 0.5, 0], ["O", "4c", 0, 0.4112, 0.25], ["O", "8g", 0.13, 0.0309, 0.25], ["O", "16h", 0.1249, 0.3198, 0.5418]], "relaxed_in": "r²SCAN", "starting_structure": "a calculated one from the Materials Project"}, "values": {"barrier_eV": 1.25, "path_crosses_the_crystal": "along b", "hops_calculated_in_DFT": [{"between": "La2 and La2", "length_Å": 3.78, "direction": "in the ab plane", "saddle_above_the_lowest_form_eV": 1.25}], "energy_above_the_lowest_form_eV": {"La1": 0.0, "La2": 0.1}, "neighbours_of_the_moving_ion": {"at_the_limiting_saddle": "3 O at 2.15 to 2.33 Å, 3 more O at 2.57 to 2.74 Å and 2 Ir at 3.06 to 3.09 Å", "nearest_other_atom_there": "O at 3.50 Å", "nearest_O_there_had_they_not_moved": "1.95 to 2.01 Å", "nearest_O_when_it_is_on_its_lattice_site": "7 at 2.32 to 2.59 Å"}, "size_correction_in_the_barrier_eV": -0.14, "by_the_learned_potential_alone": {"barrier_eV": 1.21, "energies_along_the_limiting_hop_without_size_correction_eV": [0.0, 0.11, 0.59, 1.14, 1.36, 1.04, 0.44, 0.08, 0.0], "limiting_hop_bows_by_Å": 0.6}}, "ground_state": {"method": "r²SCAN", "program": "dft", "energy_above_hull_meV_per_atom": 0, "magnetic_order": "antiferromagnetic"}, "notes_on_the_results": {"notes": ["In PET-OMat the perfect supercell is slightly unstable: relaxed from small random shifts, its atoms end up to 0.26 Å from their sites, and its energy falls by 0.8 meV per atom, or 0.07 eV in all. The hops are those of the distorted supercell, with one of each kind standing for the rest.", "As the potential relaxes it, without DFT, the vacancy is lowest at La2. It is 0.06 eV higher at La1.", "The potential's figures are counted from its own lowest form, which it puts 0.06 eV below the one that is lowest in HSE06.", "For comparison, r²SCAN by the DFT code puts the limiting saddle 1.34 eV above the same form of the vacancy, with the same correction for the cell's size, where HSE06 has 1.25.", "The supercell's net moment is 0.0 μB with the vacancy at rest, and 0.0 at the saddle. Each was started from one pattern of spins, and other states of the spins or orbitals, which weren't searched, could shift the barrier.", "On the vacancy as r²SCAN had relaxed it, HSE06 found forces of 0.30 eV/Å (rms), and took 4 steps, which moved atoms by up to 0.13 Å. On the saddle as r²SCAN had relaxed it, HSE06 found forces of 0.29 eV/Å (rms), and took 2 steps, which moved atoms by up to 0.06 Å.", "Of 7 candidate hops, the potential has a finished band for 5. With no correction for the cell's size, it has the limiting hop's top at 1.36 eV. The lowest hops that this calculation left to the potential are one from La2 to La2, of 3.98 Å, with its top at 1.69 eV; one from La1 to La1, of 3.80 Å along c, at 1.88 eV; one from La1 to La2, of 3.92 Å, at 1.99 eV. Those with no finished band include one from La2 to La2, of 4.70 Å in the bc plane, whose roughly relaxed middle lies at 3.67 eV.", "In the supercell the potential has 1.36 eV for the saddle that limits its own easiest path, and on the same structures, with no atom moved, a second potential, MACE-MPA-0, has 1.21 eV.", "The remaining notes are on the crystal's structure and ground state.", "Without a U, the gap in r²SCAN of a compound with moments on an open d shell can be several times too narrow.", "By the formula's charges, its Ir has four 5d electrons, and in an octahedron spin–orbit coupling usually leaves such an ion with no moment (J = 0). So the real crystal may well have no moments on Ir, and no order of them. In our tests K₂OsBr₆ and Ba₂YIrO₆ kept their moments even with the coupling, though both are really non-magnetic (Warzanowski et al., doi:10.1103/PhysRevB.108.125120, 2023; and Hammerath et al., arXiv:1707.06027, 2017)."]}, "run_times": {"this_property": ["PBEsol+U single point, 2 runs (44 atoms, 4 k-points, spin-polarised): 35 to 40 s each on 4 vCPUs (Intel Xeon).", "PBEsol+U search for the lowest filling of the orbitals (44 atoms, 4 k-points, spin-polarised, light settings): 6.4 min on 4 vCPUs (Intel Xeon).", "HSE06 single point, 2 runs (44 atoms, 4 k-points, spin-polarised): 6.7 to 8.5 min each on 16 vCPUs (AMD EPYC).", "HSE06 single point, 12 runs (87 atoms, 9 k-points, spin-polarised, charged cell): 3.6 to 4.5 h each on 32 vCPUs (AMD EPYC), summing to 47 h.", "r²SCAN single point (44 atoms, 4 k-points, spin-polarised): 20 s on 4 vCPUs (AMD EPYC).", "r²SCAN single point, 12 runs (87 atoms, 9 k-points, spin-polarised, charged cell): 60 s to 2.4 min each on 16 vCPUs (AMD EPYC), summing to 17 min.", "The learned potential PET-OMat, relaxations and nudged elastic bands for a vacancy's hops, then single points of the smaller cell in MACE-MPA-0 (87 atoms, at least 5 paths, minima and saddles relaxed again with 263 atoms): 18 min on 16 vCPUs (AMD EPYC).", "The learned potential PET-OMat, finite-difference Hessian to precondition DFT's steps, 3 runs (87 atoms): 51 to 53 s each on 4 vCPUs (AMD EPYC), summing to 2.6 min.", "Together these used 1527 vCPU-hours."]}}